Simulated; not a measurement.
{"subject": "A step of wet etching: the Si–O bond of SiH₂(OH)–OSiH₃, attacked in water by OH⁻, with 3 further water molecules", "context": "The cluster is a free molecule that stands for one site of hydrogen silsesquioxane, with no lattice to hold it. The etchant is met in TMAH, KOH and ammonia baths. Clusters and etchants are crossed systematically, so this needn't be a workable etch, and one step's rate isn't a film's etch rate.", "cluster_smiles": "O[SiH2:1][O:2][SiH3]", "etchant_smiles": "[OH-:3]", "numbered_atoms": "1 is the centre, 2 leaves it, and 3 or an atom like it attacks. Protons on N, O, S and halogens are free to move, so the names are of the starting forms.", "total_charge": -1, "method": {"search": "A learned potential (OrbMol-v2), with a correction for the solvent that we fitted to DFT, searched at random for the complexes, intermediates and saddles, with protons passing directly or by way of the other molecules. It kept only paths on which the named etchant breaks the named bond, though a water may bind the centre too, and which leave the cluster's other bonds whole. So an attack by another of the molecules, on another bond or on a capping group may be faster. Most of that search ran on a quicker network that we taught to copy the potential, which then refined the lowest. All structures are closed shells, so no path by way of radicals, or of the solid's own electrons and holes, was searched.", "structures_and_vibrations": "B3LYP-D4 in PySCF, in a C-PCM continuum of water with SMD's radii (but at least 2 Å for metals), then converged the lowest candidates, followed each saddle downhill to both its ends by relaxations in short steps, and gave the vibrations, by differences of its forces. Its basis is def2-SVP on H to F, and def2-TZVP on heavier atoms without the main groups' f functions, with diffuse functions on N, chalcogens and halogens. Every structure, vibration and energy here is from DFT or beyond. ", "energies": "Final energies are single points by PySCF, in the def2-TZVPD basis with density fitting, in SMD's continuum of water at 25 °C, with SMD18's radii for Br and I and at least 2 Å for each metal. Elements past Kr have def2's scalar-relativistic core potentials, and there is no other relativity, no spin–orbit coupling and no counterpoise correction. The second continuum is C-PCM, with 1.2 times the van der Waals radii (1.32 Å for H, and at least 2.4 Å for metals) and no surface tensions. The values in a vacuum are on the same structures. There most ions with two or more negative charges don't bind their last electrons, which only the basis holds in. CCSD(T) is a composite estimate of its basis limit in a vacuum, with ωB97M-V's solvation energy added: Hartree–Fock in quadruple zeta, MP2's correlation extrapolated from triple and quadruple zeta (both by PySCF), and Psi4's DLPNO-CCSD(T) less its local MP2 in triple zeta, with its normal cut-offs, but for a tight one on pairs and looser ones on triples. The bases are jun-cc-pV(n+d)Z for H, B to F and Al to Cl, cc-pwCVnZ for the d block, and aug-cc-pwCVnZ less its highest diffuse shell for the heavier p block, with core potentials from Cu on. The d block's outer cores and the heavier p block's d shells are correlated, and other cores are frozen. On 14 small reactions of ours, the local approximation was 0.014 eV (0.6% of their mean size) from canonical CCSD(T) on average, and at most 0.04 eV (3%), and bound every complex a little too weakly.", "charges_and_bond_orders": "Charges, Wiberg's bond orders (both in intrinsic atomic orbitals) and frontier levels are ωB97M-V's in SMD. Atoms are numbered by their lines in that point's own structure, and angles are in degrees.", "free_energies": "A free energy adds to each method's energy the zero-point and thermal terms of a rigid rotor and harmonic oscillator, with Grimme's free-rotor entropy for soft modes, at 1 mol/L. Each state is the lowest arrangement that was found for it, with no symmetry number or entropy of conformers, so values are for one bond. Changes of conformer and of hydrogen bonds, the moves of protons away from an intermediate's centre or within the reactants' and products' complexes, and a metal's uptake of water are all taken to be fast.", "barriers_and_rates": "The barrier is the largest rise in free energy along the path, from the separate reactants, their complex, or any intermediate that is reached before that rise's top. B3LYP-D4, with estimated thermal terms, judges which minima off the path are so reached. But where such a minimum seemed deep enough to raise the barrier, and its way in lay within about 30 kJ/mol of that top, ωB97M-V at 25 °C settles it for all methods. Every method's barrier is along the path that is lowest by ωB97M-V, which needn't be its own lowest. Rates are Eyring's, with no tunnelling or recrossing. The continuum is that of pure water at 25 °C at every temperature, which is a rough stand-in for a hot or concentrated bath, and its own entropy is counted in the energy. Bringing molecules together costs a gas's entropy here, so a barrier from the separate reactants probably grows too fast with temperature, by roughly 15 kJ/mol in 100 K, and these rates give no reliable activation energy."}, "known_errors": "These calculations missed their check against measurements, in every method. On 31 measured rates of molecules in water, ωB97M-V's barriers are 13 kJ/mol (17%) off on average, which is over a hundredfold in rate. It orders 49 of 53 clearly different pairs of molecules' rates rightly, but its differences are about as far off as the measured ones are large. Against 19 etch rates of Si, Ge and their compounds, each taken as one site's barrier, it's 27 kJ/mol (30%) off, and orders only 16 of 21 clear pairs rightly, so it doesn't predict selectivities. Its 22 activation energies are 30 kJ/mol (51%) too low on average. No molecule tested an oxidation, fluoride's attack on Si, or any bond of Si or Ge but Si–O, and nothing tested HfO₂, ZrO₂, a low-k film or any III–V compound but AlN. For Si–O bonds, ωB97M-V's barriers are 13 kJ/mol (19%) too high on average for four methylsiloxanes with H₃O⁺ and OH⁻, but 30 (30%) too low against six etch rates of silica. Water's own path also runs in such a bath, so a barrier above water's doesn't mean that this etchant slows the step. In our own tests, three new searches in place of the one, with an earlier and less thorough way of following them up, moved 102 barriers by 4 kJ/mol (6%) on average, 13 of them by over 10, and by at most 26. Converging and vibrating the structures again in a triple-zeta basis on every atom moved 21 smaller cases' barriers by 1.2 kJ/mol (1.4%) on average, and by at most 4. The forces leave out the grid's response. Adding it, on a finer grid, moved 34 structures' free energies by 0.3 kJ/mol on average (0.4% of a typical barrier), and by at most 3.", "separate_reactants": {"about": "The zero of every level is the cluster alone at 1 mol/L, and the etchant together with its waters at 1 mol/L, each in the continuum.", "cluster": {"centre": "Si2", "centre's_charge": 1.41, "centre's_neighbours": [{"atoms": "Si2–O3", "group": "O(Si), which leaves", "length_ang": 1.636, "bond_order": 0.73, "charge": -1.02, "hydrogen_bonds_accepted": 0}, {"atoms": "Si2–O1", "group": "OH", "length_ang": 1.65, "bond_order": 0.77, "charge": -0.91, "hydrogen_bonds_accepted": 0, "angle_from_the_leaving_atom": 112}, {"atoms": "Si2–H6", "group": "H", "length_ang": 1.478, "bond_order": 0.87, "charge": -0.2, "angle_from_the_leaving_atom": 107}, {"atoms": "Si2–H7", "group": "H", "length_ang": 1.476, "bond_order": 0.88, "charge": -0.2, "angle_from_the_leaving_atom": 110}], "highest_filled_eV": -10.91, "lowest_empty_eV": 0.917, "imaginary_modes_counted_as_real_per_cm": ["26i"]}, "etchant_with_its_waters": {"molecules": "OH⁻ + 3 H₂O", "highest_filled_eV": -9.85}}, "mechanism": "associative: the centre takes a new group, and the bond breaks afterwards", "lowest_path_found": [{"point": "the reactants' complex", "molecules": "Si₂H₅O₂⁻ + 4 H₂O", "free_energy_at_25_C_kJ_per_mol": {"ωB97M-V": -14.3, "PBE0-D3(BJ)": -15.2, "r²SCAN-D4": -18.0, "LC-ωPBE-D3(BJ)": -10.1, "CCSD(T)": -15.6, "ωB97M-V in C-PCM": -13.4}, "energy_without_thermal_terms_by_ωB97M-V_kJ_per_mol": -81.8, "centre": "Si2", "centre's_charge": 1.36, "centre's_neighbours": [{"atoms": "Si2–O3", "group": "O(Si), which leaves", "length_ang": 1.669, "bond_order": 0.67, "charge": -1.03, "hydrogen_bonds_accepted": 0}, {"atoms": "Si2–O1", "group": "O", "length_ang": 1.598, "bond_order": 0.93, "charge": -1.04, "hydrogen_bonds_accepted": 3, "angle_from_the_leaving_atom": 111}, {"atoms": "Si2–H10", "group": "H", "length_ang": 1.49, "bond_order": 0.85, "charge": -0.23, "angle_from_the_leaving_atom": 105}, {"atoms": "Si2–H11", "group": "H", "length_ang": 1.49, "bond_order": 0.85, "charge": -0.23, "angle_from_the_leaving_atom": 105}]}, {"point": "saddle 1", "what": "Between the two ends of its descents, Si2–O5 forms, H9 moves from O5 to O8 and H17 moves from O8 to O1.", "unstable_mode_per_cm": "793i", "that_mode_mostly_changes": ["O8–H9", "O5–H9"], "free_energy_at_25_C_kJ_per_mol": {"ωB97M-V": 34.5, "PBE0-D3(BJ)": 33.5, "r²SCAN-D4": 25.9, "LC-ωPBE-D3(BJ)": 39.6, "CCSD(T)": 39.7, "ωB97M-V in C-PCM": 26.2}, "energy_without_thermal_terms_by_ωB97M-V_kJ_per_mol": -27.8, "centre": "Si2", "centre's_charge": 1.36, "centre's_neighbours": [{"atoms": "Si2–O3", "group": "O(Si), which leaves", "length_ang": 1.706, "bond_order": 0.61, "charge": -1.04, "hydrogen_bonds_accepted": 0}, {"atoms": "Si2–O1", "group": "OH", "length_ang": 1.66, "bond_order": 0.74, "charge": -0.94, "hydrogen_bonds_accepted": 0, "angle_from_the_leaving_atom": 98}, {"atoms": "Si2–O5", "group": "OH₂", "length_ang": 2.281, "bond_order": 0.24, "charge": -0.81, "hydrogen_bonds_accepted": 1, "angle_from_the_leaving_atom": 176}, {"atoms": "Si2–H10", "group": "H", "length_ang": 1.48, "bond_order": 0.84, "charge": -0.24, "angle_from_the_leaving_atom": 99}, {"atoms": "Si2–H11", "group": "H", "length_ang": 1.475, "bond_order": 0.85, "charge": -0.23, "angle_from_the_leaving_atom": 98}], "other_changing_bonds": [{"atoms": "O5–H9", "length_ang": 1.19, "bond_order": 0.45}, {"atoms": "O8–H9", "length_ang": 1.234, "bond_order": 0.41}, {"atoms": "O8–H17", "length_ang": 1.724, "bond_order": 0.12}]}, {"point": "intermediate 1", "what": "an adduct", "molecules": "Si₂H₇O₃⁻ + 3 H₂O", "free_energy_at_25_C_kJ_per_mol": {"ωB97M-V": 4.5, "PBE0-D3(BJ)": 10.0, "r²SCAN-D4": 5.1, "LC-ωPBE-D3(BJ)": 11.8, "CCSD(T)": 7.3, "ωB97M-V in C-PCM": -0.3}, "energy_without_thermal_terms_by_ωB97M-V_kJ_per_mol": -75.7, "centre": "Si2", "centre's_charge": 1.34, "centre's_neighbours": [{"atoms": "Si2–O3", "group": "O(Si), which leaves", "length_ang": 1.841, "bond_order": 0.47, "charge": -1.03, "hydrogen_bonds_accepted": 1}, {"atoms": "Si2–O1", "group": "OH", "length_ang": 1.711, "bond_order": 0.65, "charge": -0.9, "hydrogen_bonds_accepted": 1, "angle_from_the_leaving_atom": 89}, {"atoms": "Si2–O7", "group": "OH", "length_ang": 1.787, "bond_order": 0.55, "charge": -0.91, "hydrogen_bonds_accepted": 1, "angle_from_the_leaving_atom": 174}, {"atoms": "Si2–H10", "group": "H", "length_ang": 1.494, "bond_order": 0.83, "charge": -0.24, "angle_from_the_leaving_atom": 91}, {"atoms": "Si2–H11", "group": "H", "length_ang": 1.488, "bond_order": 0.83, "charge": -0.25, "angle_from_the_leaving_atom": 88}]}, {"point": "saddle 2", "what": "Between the two ends of its descents, Si2–O3 breaks.", "unstable_mode_per_cm": "103i", "that_mode_mostly_changes": ["Si2–O3"], "free_energy_at_25_C_kJ_per_mol": {"ωB97M-V": 17.8, "PBE0-D3(BJ)": 20.0, "r²SCAN-D4": 14.4, "LC-ωPBE-D3(BJ)": 25.2, "CCSD(T)": 21.9, "ωB97M-V in C-PCM": 14.0}, "energy_without_thermal_terms_by_ωB97M-V_kJ_per_mol": -57.0, "centre": "Si2", "centre's_charge": 1.37, "centre's_neighbours": [{"atoms": "Si2–O3", "group": "O(Si), which leaves", "length_ang": 2.397, "bond_order": 0.19, "charge": -1.03, "hydrogen_bonds_accepted": 2}, {"atoms": "Si2–O1", "group": "OH", "length_ang": 1.698, "bond_order": 0.67, "charge": -0.94, "hydrogen_bonds_accepted": 0, "angle_from_the_leaving_atom": 174}, {"atoms": "Si2–O5", "group": "OH", "length_ang": 1.658, "bond_order": 0.74, "charge": -0.94, "hydrogen_bonds_accepted": 0, "angle_from_the_leaving_atom": 85}, {"atoms": "Si2–H10", "group": "H", "length_ang": 1.473, "bond_order": 0.85, "charge": -0.22, "angle_from_the_leaving_atom": 77}, {"atoms": "Si2–H11", "group": "H", "length_ang": 1.48, "bond_order": 0.83, "charge": -0.24, "angle_from_the_leaving_atom": 78}]}, {"point": "the products' complex", "molecules": "SiH₄O₂ + SiH₃O⁻ + 3 H₂O", "free_energy_at_25_C_kJ_per_mol": {"ωB97M-V": -12.8, "PBE0-D3(BJ)": -18.0, "r²SCAN-D4": -23.8, "LC-ωPBE-D3(BJ)": -7.9, "CCSD(T)": -10.3, "ωB97M-V in C-PCM": -17.9}, "energy_without_thermal_terms_by_ωB97M-V_kJ_per_mol": -85.6, "centre": "Si2", "centre's_charge": 1.37, "centre's_neighbours": [{"atoms": "Si2–O3", "group": "O(Si), which leaves", "length_ang": 3.619, "bond_order": 0, "charge": -1.03, "hydrogen_bonds_accepted": 3}, {"atoms": "Si2–O1", "group": "OH", "length_ang": 1.636, "bond_order": 0.8, "charge": -0.96, "hydrogen_bonds_accepted": 0}, {"atoms": "Si2–O5", "group": "OH", "length_ang": 1.648, "bond_order": 0.77, "charge": -0.95, "hydrogen_bonds_accepted": 0}, {"atoms": "Si2–H10", "group": "H", "length_ang": 1.479, "bond_order": 0.89, "charge": -0.2}, {"atoms": "Si2–H11", "group": "H", "length_ang": 1.488, "bond_order": 0.84, "charge": -0.24}]}], "barrier": {"at_25_C_kJ_per_mol": {"ωB97M-V": 48.8, "PBE0-D3(BJ)": 48.7, "r²SCAN-D4": 43.9, "LC-ωPBE-D3(BJ)": 49.8, "CCSD(T)": 55.3, "ωB97M-V in C-PCM": 39.6}, "range_over_the_methods_kJ_per_mol": 15.7, "that_range_as_percent_of_ωB97M-V's_barrier": 32, "by_ωB97M-V_it_runs": "from the reactants' complex to saddle 1", "its_parts_by_ωB97M-V_kJ_per_mol": {"energy_in_a_vacuum": 41.7, "the_continuum": 12.4, "zero_point_energy": -9.0, "thermal_enthalpy": -4.2, "minus_T_times_entropy": 7.9}, "the_same_rise_by_the_structures'_B3LYP-D4_kJ_per_mol": 54.8}, "rates": [{"celsius": 25, "barrier_by_ωB97M-V_kJ_per_mol": 48.8, "log10_of_the_rate_per_second_with_1_mol_per_L_of_etchant": {"ωB97M-V": 4.2, "PBE0-D3(BJ)": 4.3, "r²SCAN-D4": 5.1, "LC-ωPBE-D3(BJ)": 4.1, "CCSD(T)": 3.1, "ωB97M-V in C-PCM": 5.9}, "log10_of_the_dilute_rate_constant_from_the_separate_reactants_by_ωB97M-V_L_per_mol_s": 6.7}, {"celsius": 80, "barrier_by_ωB97M-V_kJ_per_mol": 49.8, "log10_of_the_rate_per_second_with_1_mol_per_L_of_etchant": {"ωB97M-V": 5.5, "PBE0-D3(BJ)": 5.5, "r²SCAN-D4": 6.2, "LC-ωPBE-D3(BJ)": 5.4, "CCSD(T)": 4.5, "ωB97M-V in C-PCM": 6.9}}], "net_reaction": {"about": "That bond's reaction with the neutral reagent, between separate molecules in the continuum with no explicit water, each at 1 mol/L but for water, which is pure. Against eight measured equilibria, ωB97M-V's net reactions are 28 kJ/mol (109%) too favourable for the four in which HF replaces a borate's OH, and 6 (47%) off on average for the rest.", "smiles": "O + O[SiH2]O[SiH3] >> O[SiH2]O + O[SiH3]", "free_energy_at_25_C_kJ_per_mol": {"ωB97M-V": 5.0, "PBE0-D3(BJ)": 5.5, "r²SCAN-D4": 4.5, "LC-ωPBE-D3(BJ)": 6.6, "CCSD(T)": 7.5, "ωB97M-V in C-PCM": 5.8}, "energy_without_thermal_terms_by_ωB97M-V_kJ_per_mol": 17.2}, "starts_in_the_search": 9283, "series": ["Si–OSiH₃, with OH or H on the centre, in which what changes is the number of H groups on the centre", "SiH₂(OH)–OSiH₃ with each etchant"], "structures_ang": {"the separate cluster": ["O -1.043 -1.173 1.556", "Si -1.150 -0.812 -0.051", "O 0.194 -0.055 -0.597", "Si 1.267 1.188 -0.461", "H -0.417 -1.856 1.844", "H -1.301 -2.042 -0.856", "H -2.314 0.089 -0.155", "H 2.068 1.238 -1.705", "H 2.157 0.955 0.702", "H 0.539 2.468 -0.278"], "the reactants' complex": ["O -0.540 0.087 -0.881", "Si -0.428 -1.280 -1.701", "O 0.516 -2.397 -0.896", "Si 1.384 -2.478 0.497", "O -0.070 2.559 1.817", "O -1.581 0.191 1.549", "O -1.855 2.359 -1.361", "O 1.558 1.575 -0.267", "H -0.655 1.770 1.841", "H 0.214 -1.107 -3.035", "H -1.745 -1.948 -1.901", "H 2.004 -3.822 0.572", "H 2.451 -1.444 0.517", "H 0.508 -2.275 1.679", "H 0.586 2.316 1.127", "H -1.178 -0.523 2.065", "H -1.199 0.089 0.626", "H -1.635 2.884 -0.578", "H -1.378 1.494 -1.218", "H 2.241 0.983 0.081", "H 0.801 0.968 -0.531"], "saddle 1": ["O 0.792 -0.921 0.152", "Si -0.077 -0.328 1.436", "O 0.017 -1.700 2.445", "Si 1.116 -2.863 2.774", "O -0.303 1.561 0.178", "O -2.599 1.778 -1.305", "O -1.006 1.244 -3.606", "O 0.918 0.935 -1.804", "H 0.334 1.371 -0.809", "H 0.594 0.660 2.311", "H -1.545 -0.269 1.303", "H 2.480 -2.293 2.950", "H 0.723 -3.543 4.034", "H 1.178 -3.882 1.693", "H 0.077 2.324 0.637", "H -0.225 1.112 -2.988", "H 0.942 -0.321 -0.624", "H -2.178 1.591 -2.172", "H -1.157 0.378 -4.011", "H -1.832 1.750 -0.682", "H 1.751 1.416 -1.912"], "intermediate 1": ["O -0.140 -1.206 0.872", "Si 0.583 0.341 0.757", "O 1.454 -0.208 -0.769", "Si 3.033 -0.417 -1.094", "O -2.936 1.349 1.334", "O -0.640 -0.478 -2.579", "O -0.392 0.933 2.132", "O -2.593 -0.811 -0.442", "H 0.272 -1.830 0.256", "H 1.883 0.516 1.472", "H -0.032 1.428 -0.052", "H 3.805 0.855 -0.993", "H 3.187 -0.933 -2.481", "H 3.676 -1.391 -0.167", "H -2.952 2.245 0.966", "H -1.388 -0.544 -1.951", "H 0.152 -0.391 -1.997", "H -2.004 1.227 1.672", "H -0.305 0.418 2.949", "H -2.857 0.001 0.047", "H -1.806 -1.107 0.067"], "saddle 2": ["O 1.114 1.331 -3.292", "Si 0.457 0.491 -1.970", "O -0.682 -0.546 -0.134", "Si -1.972 -1.441 -0.505", "O 1.811 0.305 -1.030", "O 1.425 -1.320 1.225", "O -0.867 1.472 1.522", "O 1.247 0.792 3.105", "H 1.794 0.861 -3.798", "H -0.524 1.516 -1.571", "H -0.041 -0.754 -2.596", "H -1.608 -2.804 -1.004", "H -2.816 -0.819 -1.573", "H -2.871 -1.649 0.672", "H 1.748 -0.258 -0.227", "H 0.535 -1.152 0.796", "H 1.451 -0.676 1.965", "H -0.829 0.714 0.854", "H -0.726 2.277 1.002", "H 0.891 0.553 3.974", "H 0.463 1.107 2.584"], "the products' complex": ["O -0.778 1.192 -1.409", "Si -0.814 2.417 -0.324", "O -0.358 -1.170 -0.486", "Si -1.081 -2.475 -1.103", "O 0.666 2.831 0.269", "O -0.466 -0.592 2.087", "O 2.260 -0.817 -0.525", "O 1.860 0.851 1.654", "H -0.632 0.242 -1.059", "H -1.313 3.619 -1.028", "H -1.709 2.051 0.806", "H -2.147 -2.122 -2.092", "H -0.125 -3.376 -1.818", "H -1.741 -3.310 -0.052", "H 1.144 2.144 0.815", "H -1.225 -0.002 2.208", "H -0.482 -0.837 1.112", "H 1.269 -0.984 -0.565", "H 2.467 -0.337 -1.341", "H 1.050 0.377 1.962", "H 2.152 0.297 0.890"]}, "run_times": ["search by a learned potential (OrbMol-v2) plus a model of solvation, 2 runs (11 to 21 atoms): 298 to 1,096 s each on 16 vCPUs (AMD EPYC).", "convergence of saddles, with the descents to their ends, by B3LYP-D4 in C-PCM water, in PySCF, 4 runs (21 atoms): 188 to 428 s each on 8 vCPUs (AMD EPYC).", "relaxation of the lowest candidates by B3LYP-D4 in C-PCM water, in PySCF, 3 runs (21 atoms): 223 to 255 s each on 8 vCPUs (AMD EPYC, Intel Xeon).", "vibrations by B3LYP-D4 in C-PCM water, in PySCF, 5 runs (21 atoms): 277 to 385 s each on 16 vCPUs (AMD EPYC, Intel Xeon).", "def2-TZVPD single points in PySCF, in four functionals in SMD water, and in ωB97M-V also in C-PCM and a vacuum, 12 runs (3 to 21 atoms): 18 to 360 s each on 4 vCPUs (AMD EPYC, Intel Xeon).", "search by a learned potential (OrbMol-v2) plus a model of solvation, 4 runs (3 to 10 atoms): 10 to 256 s each on 4 vCPUs (AMD EPYC).", "relaxation of the lowest candidates by B3LYP-D4 in C-PCM water, in PySCF, 5 runs (3 to 11 atoms): 17 to 348 s each on 4 vCPUs (AMD EPYC).", "vibrations by B3LYP-D4 in C-PCM water, in PySCF, 5 runs (3 to 11 atoms): 7 to 143 s each on 4 vCPUs (AMD EPYC, Intel Xeon)."]}